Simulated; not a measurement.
{"formula": "CaAlNpO6", "space_group": "P-31c", "property": "spin–orbit splittings at the band edges", "method": {"name": "r²SCAN with spin–orbit coupling", "program": "dft", "known_error": "In our tests on 11 semiconductors with no atom heavier than tellurium, r²SCAN's split-off energies were typically 5% under the measured ones (in Carrier and Wei, arXiv:cond-mat/0403409), while its gaps are usually too narrow, and its spin splittings have had only one test against measurement (Sakano et al., arXiv:1205.3005)."}, "notes": ["The bands, and so the gap, were made self-consistent with spin–orbit coupling, with no atom moved.", "The crystal has an inversion, which with time reversal keeps every level twofold, so no band's spins are split.", "The remaining notes are on the crystal's structure and ground state.", "Where empty 5f levels set the gap, that in r²SCAN can be far narrower than a hybrid functional's, and we haven't tested it against measurement.", "With spin–orbit coupling a gap in r²SCAN is usually too narrow, so it needn't be nearer the real one than the gap without."], "structure": {"cell": {"a": 5.202, "c": 9.952}, "sites": [["Ca", "2b", 0, 0, 0], ["Al", "2c", "1/3", "2/3", 0.25], ["Np", "2d", "2/3", "1/3", 0.25], ["O", "12i", 0.0146, 0.3721, 0.1446]], "relaxed_in": "r²SCAN", "starting_structure": "a calculated one from the Alexandria database"}, "values": {"r²SCAN_gap_without_the_coupling_eV": 1.22, "r²SCAN_gap_with_the_coupling_eV": 1.01, "valence_top_at": "Γ", "conduction_bottom_at": "Γ", "valence_spin_splitting_meV": 0, "valence_spin_splitting_coefficient_α_eV_Å": 0, "conduction_spin_splitting_meV": 0, "conduction_spin_splitting_coefficient_α_eV_Å": 0}, "ground_state": {"method": "r²SCAN", "program": "dft", "energy_above_hull_meV_per_atom": 115, "magnetic_order": "none"}, "notes_on_the_results": {"notes": ["Without the coupling, neither edge is a threefold level that lies clear of the other bands, so no split-off energy is given."]}, "run_times": {"this_property": ["r²SCAN+SOC single point with band energies (18 atoms, 48 k-points, with a search for the band edges over many further k-points): 1.7 min on 16 vCPUs (Intel Xeon)."]}}